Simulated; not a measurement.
{"material": "amorphous Si₅₆La₃₀Ti₁₄ oxide", "nominal_atomic_percent": {"La": 10.53, "O": 64.91, "Si": 19.65, "Ti": 4.91}, "how_its_cells_were_made": "The learned potential PET-MAD-S 1.6 cooled 6 melts of about 98 atoms (starting temperature 3700 to 4400 K) at 81 to 97 K/ps, with its pressure corrected to DFT's, to 45% of their starting temperature, and then to 300 K in a few ps. VASP, in r²SCAN+rVV10 without spin, then relaxed each glass's atoms and volume at 0 K. Springs kept the hot anions from pairing. So fast a quench leaves more disorder than a real glass has, and the composition may really crystallise or unmix.", "cell": "Number 1 of 6. One cell's values scatter about the glass's.", "atoms_in_the_cell": {"La": 10, "O": 63, "Si": 19, "Ti": 5}, "structure": {"method": "A learned potential's quench, last relaxed in r²SCAN+rVV10 by our DFT code.", "cubic_cell_side_angstrom": 10.986, "positions_angstrom": {"La": [[3.21, 3.12, 8.51], [1.53, 5.72, 0.09], [3.46, 8.7, 1.28], [2.03, 6.29, 3.93], [7.9, 7.15, 10.47], [4.58, 1.63, 1.16], [9.1, 1.29, 7.3], [3.17, 2.71, 4.91], [7.82, 3.25, 10.14], [5.57, 10.52, 4.83]], "O": [[3.59, 0.55, 8.53], [5.27, 1.83, 3.75], [6.02, 5.93, 2.64], [3.64, 5.11, 10.06], [1.05, 0.6, 9.2], [10.23, 5.61, 5.49], [4.82, 2.37, 6.72], [3.84, 4.66, 3.66], [9.13, 4.89, 0.39], [6.54, 3.68, 5.3], [8.45, 10.15, 7.14], [5.81, 8.05, 1.01], [8.14, 0.86, 9.44], [7.38, 2.95, 7.72], [1.12, 4.1, 4.47], [0.05, 3.59, 6.9], [9.95, 0.79, 3.34], [7.78, 2.45, 3.22], [3.48, 8.41, 3.89], [3.22, 10.59, 5.43], [0.31, 1.24, 0.71], [4.84, 4.12, 1.25], [5.42, 6.35, 5.63], [7.49, 7.25, 4.28], [2.24, 9.25, 7.79], [10.37, 7.45, 10.97], [1.27, 8.55, 5.27], [7.66, 9.92, 0.29], [7.97, 6.43, 6.68], [2.4, 10.94, 0.7], [2.01, 1.77, 6.81], [2.28, 7.68, 10.32], [9.89, 5.62, 8.16], [10.08, 3.21, 2.26], [7.07, 1.56, 0.74], [0.21, 10.56, 6.68], [7.22, 8.36, 8.76], [5.24, 10.32, 2.22], [2.39, 1.82, 2.73], [9.85, 3.04, 9.05], [5.42, 4.69, 7.59], [1.65, 10.22, 3.32], [4.0, 6.94, 7.72], [9.85, 9.46, 4.71], [7.73, 10.07, 3.32], [10.25, 7.89, 6.79], [8.25, 7.47, 1.9], [4.34, 9.2, 9.6], [10.87, 5.76, 2.2], [9.75, 2.91, 4.88], [7.2, 1.12, 5.39], [6.56, 8.62, 6.18], [6.41, 5.34, 10.44], [3.44, 6.28, 1.8], [5.25, 3.03, 10.02], [10.07, 9.55, 2.09], [1.3, 7.76, 2.02], [1.12, 4.5, 9.13], [3.16, 4.91, 6.26], [8.47, 5.1, 3.0], [2.59, 2.28, 10.66], [5.63, 0.26, 10.22], [5.84, 10.42, 7.7]], "Si": [[6.84, 7.09, 5.72], [4.58, 5.27, 2.39], [4.82, 10.61, 8.95], [9.34, 10.19, 3.37], [10.81, 4.07, 5.38], [6.1, 3.35, 6.87], [9.36, 2.32, 3.39], [2.45, 9.49, 4.53], [5.03, 4.53, 10.6], [9.59, 6.42, 6.77], [1.56, 1.04, 10.67], [7.53, 6.41, 2.91], [10.73, 4.19, 8.39], [9.63, 4.75, 1.9], [7.24, 0.37, 10.64], [6.69, 2.31, 4.41], [7.14, 9.39, 7.56], [4.44, 5.73, 6.78], [10.85, 9.16, 5.95]], "Ti": [[1.23, 0.63, 2.23], [3.11, 8.12, 8.78], [1.88, 0.15, 7.58], [10.52, 7.77, 1.67], [6.72, 9.35, 1.76]]}}, "density": {"method": "The volume that VASP's r²SCAN+rVV10 gave after the learned potential's quench.", "known_error": "It was 4% from the measured density (root mean square) in 45 oxide glasses and dense films.", "g_per_cm3": 3.97}, "thermal_conductivity": {"method": "Calculated by the harmonic theory of Allen and Feldman, in r²SCAN+rVV10 without spin, by our plane-wave PAW DFT code. That relaxed the cell's atoms again at its volume, to 0.003 eV/Å, and found its force constants by perturbation theory, at 500 eV and Γ. They were interpolated to 4×4×4 wavevectors, with the long-ranged forces of the Born charges. A mode's diffusivity sums its couplings to the others by the heat flux, and we gave that sum's delta function a Gaussian's standard deviation of 1.3 meV, which is four spacings of the lower half of the modes. The modes have Bose–Einstein statistics, and the structure is frozen at every temperature. Anharmonicity, the long free paths of sound waves, any electrons' heat and a film's interfaces are left out.", "known_error": "It usually reads low, and it failed its check on films. For about 55 bulk oxide glasses at room temperature, it gave a median 0.8 of the measured value, and 0.65 to 1.1 for eight in ten. About a quarter of those were measured as diffusivities, which we multiplied by our own heat capacities. For 19 oxide and nitride films the median was 0.8 too, but that range was 0.5 to 1.6, and it predicted the changes between one laboratory's films no better than assuming none. In–Zn and In–Ga–Zn oxides read 0.45 to 0.75, and no oxide of Hf or Zr could be checked. Other temperatures are nearly unchecked, and the cold values can be much lower still, as Si₃N₄'s was at 100 K.", "at_300_k_w_per_m_k": 0.686, "along_x_y_and_z_at_300_k_w_per_m_k": [0.599, 0.76, 0.7], "by_temperature_w_per_m_k": {"100 K": 0.377, "150 K": 0.501, "200 K": 0.584, "250 K": 0.643, "300 K": 0.686, "400 K": 0.746, "500 K": 0.783, "600 K": 0.806}}, "dielectric_response": {"method": "Perturbation theory in r²SCAN+rVV10 by our DFT code, on a shifted 2×2×2 mesh, with the ions' part from the harmonic modes at Γ. One soft mode can dominate that part in a cell.", "known_error": "These weren't themselves checked against measurements. In 356 oxide cells both constants were a median 2% above those of a method in VASP, whose static constant erred by about 25% against measured oxides. That one was 1.6 to 1.8 times too high for five of nine films with much La or Zr, and only 0.4 to 0.6 of the four highest measured constants, those of Nb₂O₅, SrTa₂O₆, LaLuO₃ and a bismuth borate.", "electronic_dielectric_constant": 3.17, "static_dielectric_constant": 12.8, "mean_born_charges_e": {"La": 4.03, "O": -1.96, "Si": 3.34, "Ti": 3.96}}, "run_times": ["r²SCAN+rVV10 relaxation, perturbation theory with a field and Allen–Feldman sums in our DFT code (97 atoms): 450 s on 16 vCPUs (AMD EPYC)."]}